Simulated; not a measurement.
{"series": "Wet etching by H₂O₂, as an oxidant, with 4 further water molecules: Si(SiH₃)–SiH₃, with H or OH on the centre", "what_changes": "the number of OH groups on the centre", "about": "These values are gathered from the members' own records, and the series may have further members that aren't given here. A pair of members is compared in the methods that have both. The methods disagree on it if two put it in opposite orders, each by more than any stated margin, and it's otherwise too close to tell if one is within that margin. Signs are counted likewise. A percentage is null where the mean size is within the margin. Agreement between methods doesn't show that they're right.", "quantities": [{"quantity": "the free-energy barrier at 25 °C, in kJ/mol, as the largest rise from the separate reactants, their complex or an intermediate", "methods_and_checks": ["Each cluster is a free molecule, whose name gives the bond that breaks after a dash, or as atoms 1 and 2 of its SMILES, and one step's rate isn't a film's etch rate. The functionals' values are def2-TZVPD single points by PySCF 2.15.1, in SMD water unless another continuum is named, on B3LYP-D4's structures, which a learned potential proposed, and with B3LYP-D4's vibrations. Any CCSD(T) is Psi4 1.11's DLPNO, with MP2's correction to the basis limit and ωB97M-V's solvation. The separate reactants are the cluster alone, and the etchant with its waters, each at 1 mol/L but for water, which is pure. Every method's barrier is along the path whose top is the lowest found by ωB97M-V, though it may start from a minimum beside that path, and every method's highest free energy is on that same path, which needn't be the lowest by the other methods. These calculations missed their check against measurements. ωB97M-V's barriers are 13 kJ/mol (17%) off on average for molecules in water, and order 49 of 53 clearly different pairs rightly, but its differences are about as far off as the measured ones are large. Against films' etch rates it's 27 kJ/mol (30%) off for Si, Ge and their compounds, and 44 (54%) too low for metals' oxides. It orders only 24 of 35 clear pairs of films rightly, and wrongly makes nitride faster than silica in dilute HF, and Ge slower than Si in H₂O₂.", "In our oxidations by peroxides, ωB97M-V is on average 14 kJ/mol (about 12% of the barrier) above CCSD(T) at 100 highest saddles whose O–O is over 1.7 Å, by up to 49, but on average level with it at 292 shorter ones. So a barrier with a long O–O is probably too high, and its choice between two mechanisms with unlike O–O lengths is unreliable.", "The products' complex is the lowest oxidised form that was found, which may lie further steps beyond the last saddle."], "members": [{"member": "SiH₂(SiH₃)–SiH₃", "note": "Oxidation in several steps. Its record lists a doubt.", "ωB97M-V": 118.6, "PBE0-D3(BJ)": 108.9, "r²SCAN-D4": 85.3, "LC-ωPBE-D3(BJ)": 134.5, "CCSD(T)": 124.4, "ωB97M-V in C-PCM": 125.2}, {"member": "Si(SiH₃)(OH)₂–SiH₃", "note": "Oxidation in several steps.", "ωB97M-V": 89.3, "PBE0-D3(BJ)": 75.5, "r²SCAN-D4": 58.9, "LC-ωPBE-D3(BJ)": 108.8, "ωB97M-V in C-PCM": 94.7}], "agreement": {"margin": 4.0, "all methods": {"on_each_member's_sign": {"agree": 2, "disagree": 0}, "on_each_pair's_order": {"agree": 1, "disagree": 0}}, "PBE0-D3(BJ) against ωB97M-V": {"on_each_member's_sign": {"agree": 2, "disagree": 0}, "on_each_pair's_order": {"agree": 1, "disagree": 0}, "mean_difference": -11.7, "mean_absolute_difference_as_percent_of_the_mean_size": 11.3, "mean_absolute_difference_in_changes_between_members_as_percent_of_their_mean_size": 14.0}, "r²SCAN-D4 against ωB97M-V": {"on_each_member's_sign": {"agree": 2, "disagree": 0}, "on_each_pair's_order": {"agree": 1, "disagree": 0}, "mean_difference": -31.8, "mean_absolute_difference_as_percent_of_the_mean_size": 30.6, "mean_absolute_difference_in_changes_between_members_as_percent_of_their_mean_size": 9.9}, "LC-ωPBE-D3(BJ) against ωB97M-V": {"on_each_member's_sign": {"agree": 2, "disagree": 0}, "on_each_pair's_order": {"agree": 1, "disagree": 0}, "mean_difference": 17.7, "mean_absolute_difference_as_percent_of_the_mean_size": 17.0, "mean_absolute_difference_in_changes_between_members_as_percent_of_their_mean_size": 12.3}, "ωB97M-V in C-PCM against ωB97M-V": {"on_each_member's_sign": {"agree": 2, "disagree": 0}, "on_each_pair's_order": {"agree": 1, "disagree": 0}, "mean_difference": 6.0, "mean_absolute_difference_as_percent_of_the_mean_size": 5.8, "mean_absolute_difference_in_changes_between_members_as_percent_of_their_mean_size": 4.1}}}, {"quantity": "the path's highest free energy above the separate reactants at 25 °C, in kJ/mol", "methods_and_checks": ["Each cluster is a free molecule, whose name gives the bond that breaks after a dash, or as atoms 1 and 2 of its SMILES, and one step's rate isn't a film's etch rate. The functionals' values are def2-TZVPD single points by PySCF 2.15.1, in SMD water unless another continuum is named, on B3LYP-D4's structures, which a learned potential proposed, and with B3LYP-D4's vibrations. Any CCSD(T) is Psi4 1.11's DLPNO, with MP2's correction to the basis limit and ωB97M-V's solvation. The separate reactants are the cluster alone, and the etchant with its waters, each at 1 mol/L but for water, which is pure. Every method's barrier is along the path whose top is the lowest found by ωB97M-V, though it may start from a minimum beside that path, and every method's highest free energy is on that same path, which needn't be the lowest by the other methods. These calculations missed their check against measurements. ωB97M-V's barriers are 13 kJ/mol (17%) off on average for molecules in water, and order 49 of 53 clearly different pairs rightly, but its differences are about as far off as the measured ones are large. Against films' etch rates it's 27 kJ/mol (30%) off for Si, Ge and their compounds, and 44 (54%) too low for metals' oxides. It orders only 24 of 35 clear pairs of films rightly, and wrongly makes nitride faster than silica in dilute HF, and Ge slower than Si in H₂O₂.", "In our oxidations by peroxides, ωB97M-V is on average 14 kJ/mol (about 12% of the barrier) above CCSD(T) at 100 highest saddles whose O–O is over 1.7 Å, by up to 49, but on average level with it at 292 shorter ones. So a barrier with a long O–O is probably too high, and its choice between two mechanisms with unlike O–O lengths is unreliable.", "The products' complex is the lowest oxidised form that was found, which may lie further steps beyond the last saddle."], "members": [{"member": "SiH₂(SiH₃)–SiH₃", "ωB97M-V": 118.6, "PBE0-D3(BJ)": 108.9, "r²SCAN-D4": 85.3, "LC-ωPBE-D3(BJ)": 134.5, "CCSD(T)": 124.4, "ωB97M-V in C-PCM": 125.2}, {"member": "Si(SiH₃)(OH)₂–SiH₃", "ωB97M-V": 89.3, "PBE0-D3(BJ)": 75.5, "r²SCAN-D4": 58.9, "LC-ωPBE-D3(BJ)": 108.8, "ωB97M-V in C-PCM": 94.7}], "agreement": {"margin": 4.0, "all methods": {"on_each_member's_sign": {"agree": 2, "disagree": 0}, "on_each_pair's_order": {"agree": 1, "disagree": 0}}, "PBE0-D3(BJ) against ωB97M-V": {"on_each_member's_sign": {"agree": 2, "disagree": 0}, "on_each_pair's_order": {"agree": 1, "disagree": 0}, "mean_difference": -11.7, "mean_absolute_difference_as_percent_of_the_mean_size": 11.3, "mean_absolute_difference_in_changes_between_members_as_percent_of_their_mean_size": 14.0}, "r²SCAN-D4 against ωB97M-V": {"on_each_member's_sign": {"agree": 2, "disagree": 0}, "on_each_pair's_order": {"agree": 1, "disagree": 0}, "mean_difference": -31.8, "mean_absolute_difference_as_percent_of_the_mean_size": 30.6, "mean_absolute_difference_in_changes_between_members_as_percent_of_their_mean_size": 9.9}, "LC-ωPBE-D3(BJ) against ωB97M-V": {"on_each_member's_sign": {"agree": 2, "disagree": 0}, "on_each_pair's_order": {"agree": 1, "disagree": 0}, "mean_difference": 17.7, "mean_absolute_difference_as_percent_of_the_mean_size": 17.0, "mean_absolute_difference_in_changes_between_members_as_percent_of_their_mean_size": 12.3}, "ωB97M-V in C-PCM against ωB97M-V": {"on_each_member's_sign": {"agree": 2, "disagree": 0}, "on_each_pair's_order": {"agree": 1, "disagree": 0}, "mean_difference": 6.0, "mean_absolute_difference_as_percent_of_the_mean_size": 5.8, "mean_absolute_difference_in_changes_between_members_as_percent_of_their_mean_size": 4.1}}}, {"quantity": "the free energy of the whole reaction with the neutral reagent, between separate molecules with no explicit water at 25 °C, in kJ/mol", "methods_and_checks": ["Each cluster is a free molecule, whose name gives the bond that breaks after a dash, or as atoms 1 and 2 of its SMILES, and one step's rate isn't a film's etch rate. The functionals' values are def2-TZVPD single points by PySCF 2.15.1, in SMD water unless another continuum is named, on B3LYP-D4's structures, which a learned potential proposed, and with B3LYP-D4's vibrations. Any CCSD(T) is Psi4 1.11's DLPNO, with MP2's correction to the basis limit and ωB97M-V's solvation. The separate reactants are the cluster alone, and the etchant with its waters, each at 1 mol/L but for water, which is pure.", "Against eight measured equilibria, ωB97M-V's net reactions are 28 kJ/mol (109%) too favourable for the four in which HF replaces a borate's OH, and 6 (47%) off on average for the rest."], "members": [{"member": "SiH₂(SiH₃)–SiH₃", "ωB97M-V": -490.0, "PBE0-D3(BJ)": -463.2, "r²SCAN-D4": -476.5, "LC-ωPBE-D3(BJ)": -479.0, "CCSD(T)": -498.5, "ωB97M-V in C-PCM": -492.0}, {"member": "Si(SiH₃)(OH)₂–SiH₃", "ωB97M-V": -546.1, "PBE0-D3(BJ)": -519.1, "r²SCAN-D4": -534.9, "LC-ωPBE-D3(BJ)": -534.3, "CCSD(T)": -556.0, "ωB97M-V in C-PCM": -548.6}], "agreement": {"margin": 4.0, "all methods": {"on_each_member's_sign": {"agree": 2, "disagree": 0}, "on_each_pair's_order": {"agree": 1, "disagree": 0}}, "PBE0-D3(BJ) against ωB97M-V": {"on_each_member's_sign": {"agree": 2, "disagree": 0}, "on_each_pair's_order": {"agree": 1, "disagree": 0}, "mean_difference": 26.9, "mean_absolute_difference_as_percent_of_the_mean_size": 5.2, "mean_absolute_difference_in_changes_between_members_as_percent_of_their_mean_size": 0.4}, "r²SCAN-D4 against ωB97M-V": {"on_each_member's_sign": {"agree": 2, "disagree": 0}, "on_each_pair's_order": {"agree": 1, "disagree": 0}, "mean_difference": 12.4, "mean_absolute_difference_as_percent_of_the_mean_size": 2.4, "mean_absolute_difference_in_changes_between_members_as_percent_of_their_mean_size": 4.1}, "LC-ωPBE-D3(BJ) against ωB97M-V": {"on_each_member's_sign": {"agree": 2, "disagree": 0}, "on_each_pair's_order": {"agree": 1, "disagree": 0}, "mean_difference": 11.4, "mean_absolute_difference_as_percent_of_the_mean_size": 2.2, "mean_absolute_difference_in_changes_between_members_as_percent_of_their_mean_size": 1.4}, "CCSD(T) against ωB97M-V": {"on_each_member's_sign": {"agree": 2, "disagree": 0}, "on_each_pair's_order": {"agree": 1, "disagree": 0}, "mean_difference": -9.2, "mean_absolute_difference_as_percent_of_the_mean_size": 1.8, "mean_absolute_difference_in_changes_between_members_as_percent_of_their_mean_size": 2.5}, "ωB97M-V in C-PCM against ωB97M-V": {"on_each_member's_sign": {"agree": 2, "disagree": 0}, "on_each_pair's_order": {"agree": 1, "disagree": 0}, "mean_difference": -2.25, "mean_absolute_difference_as_percent_of_the_mean_size": 0.4, "mean_absolute_difference_in_changes_between_members_as_percent_of_their_mean_size": 0.9}}}]}